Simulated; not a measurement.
{"formula": "NiCu2Al4", "space_group": "I4/mmm", "property": "Bader charges", "method": {"name": "r²SCAN, with Bader's analysis of the density", "program": "our DFT code", "known_error": "In our tests on over 100 crystals, our DFT code's and VASP's mean charges of an element differed by 0.01 e in the median, and by about 0.3 e at most, in perchlorates, where our DFT code's match a calculation with all the electrons."}, "notes": ["A Bader charge is not an oxidation state: in a salt it's usually smaller, and in an alloy it also counts how the atoms share the space.", "Our own script averages the atoms' charges, and gives any maximum of the density on a bond between two like atoms of a non-metal or metalloid to those atoms.", "Electrons between the atoms, as in an electride, count as an atom's unless the density has a maximum there."], "structure": {"cell": {"a": 5.747, "c": 5.85}, "sites": [["Ni", "2a", 0, 0, 0], ["Cu", "4c", 0, 0.5, 0], ["Al", "8f", 0.25, 0.25, 0.25]], "relaxed_in": "r²SCAN", "starting_structure": "a calculated one from the Alexandria database"}, "values": {"mean_charges_e": {"Ni": -2.21, "Cu": -1.91, "Al": 1.51}, "mean_basin_volumes_Å3": {"Ni": 21.3, "Cu": 20.5, "Al": 8.6}}, "ground_state": {"method": "r²SCAN", "program": "our DFT code", "energy_above_hull_meV_per_atom": 93, "magnetic_order": "none"}, "run_times": {"this_property": ["Our DFT code, r²SCAN single point with Bader charges (7 atoms, 864 k-points): 76 s on 4 vCPUs (Intel Xeon)."]}}